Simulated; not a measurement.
{"formula": "TiAgZn4", "space_group": "P4/mmm", "property": "orbital make-up of the electronic states", "method": {"name": "r²SCAN, with Löwdin's projections of the states", "program": "our DFT code", "known_error": "In our tests on 61 crystals, our DFT code and VASP agreed within 0.05 eV on a centre and 1 point on a share nine times in ten, but another choice of orbitals often changes a share by 10 to 60% of itself, and typically moves a centre by 0.1 eV, or by 0.3 for an early metal's d and 0.7 for a metal's p."}, "notes": ["Our DFT code projects the states on free atoms' orbitals, made orthogonal by Löwdin's method, and our own script averages over energy, so counts and shares are approximate.", "The remaining notes are on the crystal's structure and ground state.", "r²SCAN can give a metal moments that are too large, or that the real one lacks, and can choose the wrong order."], "caution": "The crystal's structure or ground state is in some doubt; see the notes after the results.", "structure": {"cell": {"a": 2.864, "c": 10.922}, "sites": [["Ti", "1a", 0, 0, 0], ["Ag", "1d", 0.5, 0.5, 0.5], ["Zn", "2g", 0, 0, 0.3274], ["Zn", "2h", 0.5, 0.5, 0.1735]], "relaxed_in": "r²SCAN", "starting_structure": "a calculated one from the Alexandria database"}, "values": {"filled_shells": null, "shares_at_the_fermi_level_percent": null}, "ground_state": {"method": "r²SCAN", "program": "our DFT code", "energy_above_hull_meV_per_atom": 47, "magnetic_order": "antiferromagnetic", "kind_of_order_is_decided_in_this_method": false}, "notes_on_the_results": {"notes": ["A run for this analysis departs from the ground state's: a moment differs by 0.58 μB. So one of the two isn't converged, or they are in different states. For that reason its figures, which follow, don't count as the crystal's values. Filled states per atom, of the shells that this analysis covers, with their centre, and in brackets their mean energies around the 10% and the 90% mark: Ti 3d, 3.2 electrons at −1.34 eV (−4.06 to −0.17); Ag 4d, 9.9 electrons at −5.42 eV (−6.90 to −4.28); Zn 3d, 10.0 electrons at −7.71 eV (−8.33 to −7.14). Energies are from the Fermi level, and states are counted down to −12 eV, or −17 for Ti 3d and Zn 3d. A shell may have gaps between its marks, and a little weight in a distant band can pull either one far out.", "A run for this analysis departs from the ground state's: a moment differs by 0.58 μB. So one of the two isn't converged, or they are in different states. For that reason its figures, which follow, don't count as the crystal's values. States at the Fermi level, per eV and per atom of each element: Ti 3d 0.992, Ag 4d 0.019 and Zn 3d 0.006. So the states there are 60% Ti 3d, 1% Ag 4d, 1% Zn 3d and 38% in other orbitals. All the states, of both spins, per eV and atom: 0.277 at the Fermi level. Below it they average 0.535 over 0.3 eV and 0.443 over 1.5 eV, and above it 0.375 and 0.352. Averaged over about 0.1 eV, the curve that gives those means has 0.448 at its own Fermi level, so the figures at the Fermi level depend much on how the states are smeared and sampled. Within 1.5 eV of the Fermi level, and averaged over about 0.1 eV, that density is highest (0.56) at −0.15 eV. It is lowest (0.25) at +0.85 eV.", "The remaining notes are on the crystal's structure and ground state.", "The magnetic order is undecided, since the lowest states are too close to rank with confidence."]}, "run_times": {"this_property": ["Our DFT code, r²SCAN single point with density of states, 4 runs (12 atoms, 1,587-point k-mesh for the density of states, spin-polarised): from 42 s to 65 s (both of those: 1,083 k-points) on 16 vCPUs, summing to 3.6 min."]}}